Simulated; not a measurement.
{"film": "amorphous In–Ga–Zn oxide (In:Ga:Zn = 1:2:1)", "defect": "an oxygen vacancy", "method": "Plane-wave PAW DFT in VASP 6.6.1, with the potentials In_d, Ga_d_GW, Zn, O and H, at 450 eV, in a periodic amorphous cell of about 72 metal atoms, made self-consistent at the one k-point (¼, ¼, ¼). Each run begins with a rough one in PBEsol, which in a charged cell gives a BRMIX warning, as it starts from neutral atoms. Every run is a single point at a structure that r²SCAN relaxed in our DFT code, in a cell that a learned potential had quenched. A defect's structure is a minimum from a search about one site. It needn't be the lowest there, nor its charge the stable one. The cell has one defect for about 100 O, and a uniform background cancels any charge. Its O are matched to the perfect film's by the least movement, which also names any vacant site, and a distance from the defect is from the nearest of that site and its H. The O K edge is the absorption of X-rays by one O's 1s electron, in the dipole approximation, as the mean of three polarisations. The cell is made self-consistent, without spin, with a whole 1s electron or half of one taken from that O and from the cell, in the meta-GGA r²SCAN or LAK. With that density held, the empty levels are found at four special k-points. A line's energy is its level, plus the cost in total energy of the whole hole in the same functional, plus one constant for each method, which puts crystalline ZnO's highest peak at 537.6 eV, the median of seven published spectra, which span 1.1 eV. Lines are Gaussians, 1 eV wide at half height, and there are no vibrations or excitations of a second electron. Everything is for 528 to 548 eV. The edge is where the cross-section first reaches 0.25 Mb, the mean energy is weighted by it, and a peak is a maximum that stands out by 3% of the highest. An initial-state shift is the depth of r²SCAN's 1s level with no hole, less the mean in the perfect cell. For that, the levels of the half of the atoms that lie furthest from the defect are aligned with the perfect cell's. The O is the hydroxyl's, or at a vacancy the one within 4 Å whose level the vacancy changes most, up or down. It's compared with the O at the same site of the perfect film. A film's spectrum would be the mean over all its O. In, Ga and Zn count as bonded to O within 2.65, 2.35 and 2.5 Å, and to H within 2.45, 2.2 and 2.25, and H to O within 1.3.", "film's_making": "The film is modelled by 8 cubic, periodic and stoichiometric cells of 171 atoms, with no surface and no hydrogen of their own. A learned potential cooled each from a melt, at 10 K/ps from 1,900 to 700 K, at no pressure. r²SCAN relaxed the cells to zero pressure, though a cube keeps a shear stress of about 1 GPa, and aged them: it put a vacancy (neutral, and +2) or a proton at each O, or a hydride beside each metal atom, relaxed, undid that and relaxed again, and kept any form that was over 0.04 eV lower with no O–O or metal–metal bond. A wider search can still find lower ones. A sputtered or ALD film isn't made so, and its structure may differ.", "known_errors": "At three sites in r²SCAN with a whole hole, a 3×3×3 mesh in place of the four k-points changed the cross-section by 1% on average, and moved the edge and peaks by at most 0.1 eV, though a faint peak can come or go. No larger cell was tried, and no second code has repeated a spectrum.", "lab_check": "Six measured peaks of crystalline β-Ga₂O₃, In₂O₃ and Mg(OH)₂ were compared with our nearest ones. On the scale that we had fixed beforehand, from the highest peaks of ZnO and MgO, r²SCAN's with a whole hole were 1.0 eV off on average, or 30% of the peaks' spacing, which misses our bar of 15%. That matched different peaks of MgO, so after seeing the spectra we set the scale here on ZnO alone. On it the miss is 0.5 eV (15%) with a whole hole in either functional, which is no fresh test. Half a hole does as well on the oxides, but gives no separate first peak in the hydroxide. The heights weren't checked, and we found no measured spectrum of a film like these or of a defect.", "series": "O K edges: oxygen vacancies in amorphous In–Ga–Zn oxide (In:Ga:Zn = 1:2:1)", "cell": {"name": "cell 5, site 161", "atoms_with_no_defect": "In18 Ga36 Zn18 O99", "side_Å": 13.03, "film's_density_g/cm³": 5.66}, "charge": "0", "metals_about_the_vacant_site_in_the_perfect_film": "InGaZn", "atoms_within_4_Å_of_the_defect_or_described_below,_by_their_numbers_in_this_cell,_xyz_in_Å": "the vacant site: 0.00 0.00 0.00; Ga 31: -1.33 1.05 0.04; In 16: 1.12 0.49 -1.30; Zn 65: 1.11 -0.47 1.49; O 88: -0.39 -0.84 2.54; O 153: -2.64 0.30 -1.00; O 149: -1.74 1.66 1.80; O 144: 2.80 0.39 1.22; O 77: -1.20 2.88 -0.43; O 112: 0.38 1.94 -2.54; O 110: 2.27 -2.06 1.88; O 109: 1.79 -0.57 -3.07; Ga 27: -1.81 -1.97 2.54; O 163: 3.18 1.16 -1.68; O 82: -1.48 -3.31 1.36; In 4: -1.25 0.63 3.73", "about_this_form": ["The perfect film here is a lower form of the cell, to which the search for this defect led."], "O": "atom 88", "is": "the most changed O within 4 Å", "neighbours_(and_how_many_O_each_metal_has)": "Ga at 1.81 Å (4 O), Zn at 1.87 Å (3 O), In at 2.08 Å (5 O)", "from_the_defect_Å": 2.71, "in_the_perfect_film": "Ga at 1.80 Å (4 O), Zn at 1.89 Å (4 O), In at 2.05 Å (5 O)", "moved_from_there_Å": 0.33, "initial-state_shift_in_r²SCAN_eV": -0.27, "of_which_the_change_from_the_perfect_film_eV": 0.29, "absorption_in_the_perfect_film": {"cross-section_in_Mb_at_every_0.5_eV_from_528_eV": {"r²SCAN, whole hole": "0.00 0.00 0.00 0.00 0.00 0.01 0.05 0.12 0.23 0.41 0.58 0.68 0.77 0.84 0.83 0.77 0.77 0.76 0.69 0.66 0.69 0.75 0.79 0.73 0.69 0.69 0.69 0.65 0.61 0.58 0.53 0.48 0.39 0.31 0.29 0.28 0.29 0.29 0.29 0.31 0.34", "r²SCAN, half a hole": "0.00 0.00 0.00 0.00 0.01 0.03 0.08 0.15 0.26 0.37 0.48 0.57 0.67 0.81 0.84 0.77 0.81 0.82 0.75 0.73 0.82 0.94 0.92 0.84 0.84 0.86 0.85 0.82 0.81 0.78 0.72 0.63 0.50 0.41 0.37 0.36 0.35 0.34 0.35 0.38 0.41", "LAK, whole hole": "0.00 0.00 0.00 0.00 0.00 0.01 0.05 0.13 0.27 0.44 0.57 0.66 0.76 0.84 0.80 0.73 0.74 0.72 0.65 0.63 0.67 0.76 0.79 0.71 0.66 0.66 0.66 0.62 0.59 0.55 0.52 0.47 0.37 0.30 0.28 0.26 0.26 0.27 0.28 0.31 0.34"}, "peaks_in_eV_(and_Mb)": {"r²SCAN, whole hole": "534.7 (0.85), 538.9 (0.79)", "r²SCAN, half a hole": "534.8 (0.85), 536.3 (0.84), 538.6 (0.95), 540.6 (0.87)", "LAK, whole hole": "534.6 (0.84), 538.8 (0.79)"}, "edge_eV": {"r²SCAN, whole hole": 532.05, "r²SCAN, half a hole": 531.96, "LAK, whole hole": 531.95}, "mean_energy_eV": {"r²SCAN, whole hole": 538.84, "r²SCAN, half a hole": 539.27, "LAK, whole hole": 538.79}}, "absorption_with_the_defect": {"cross-section_in_Mb_at_every_0.5_eV_from_528_eV": {"r²SCAN, whole hole": "0.00 0.00 0.00 0.00 0.00 0.01 0.04 0.09 0.21 0.47 0.78 0.89 0.82 0.67 0.57 0.59 0.71 0.80 0.71 0.63 0.66 0.74 0.80 0.77 0.75 0.76 0.70 0.57 0.49 0.45 0.42 0.41 0.43 0.40 0.34 0.33 0.33 0.33 0.31 0.31 0.34", "r²SCAN, half a hole": "0.00 0.00 0.00 0.00 0.01 0.03 0.08 0.14 0.24 0.47 0.70 0.78 0.76 0.71 0.64 0.63 0.75 0.83 0.74 0.69 0.75 0.89 0.91 0.90 0.95 0.96 0.86 0.74 0.66 0.59 0.53 0.55 0.55 0.47 0.42 0.40 0.39 0.37 0.36 0.38 0.39", "LAK, whole hole": "0.00 0.00 0.00 0.00 0.00 0.01 0.05 0.11 0.25 0.53 0.77 0.83 0.76 0.64 0.58 0.63 0.73 0.76 0.65 0.61 0.63 0.71 0.79 0.75 0.72 0.72 0.66 0.56 0.48 0.43 0.40 0.41 0.43 0.38 0.33 0.31 0.30 0.31 0.30 0.31 0.33"}, "peaks_in_eV_(and_Mb)": {"r²SCAN, whole hole": "533.5 (0.89), 536.5 (0.80), 539.0 (0.80), 544.0 (0.43)", "r²SCAN, half a hole": "533.5 (0.78), 536.4 (0.83), 540.3 (0.97), 543.7 (0.56)", "LAK, whole hole": "533.4 (0.83), 536.3 (0.77), 539.0 (0.79), 543.9 (0.43)"}, "edge_eV": {"r²SCAN, whole hole": 532.11, "r²SCAN, half a hole": 532.02, "LAK, whole hole": 531.99}, "mean_energy_eV": {"r²SCAN, whole hole": 538.87, "r²SCAN, half a hole": 539.19, "LAK, whole hole": 538.8}}, "change_from_the_perfect_film_eV": {"edge": {"r²SCAN, whole hole": 0.06, "r²SCAN, half a hole": 0.06, "LAK, whole hole": 0.04}, "mean energy": {"r²SCAN, whole hole": 0.03, "r²SCAN, half a hole": -0.07, "LAK, whole hole": 0.01}}, "run_times": ["r²SCAN ground state, with core levels and field gradients, in VASP, 2 runs (170 to 171 atoms): 841 to 909 s each on 16 vCPUs (AMD EPYC).", "r²SCAN single point with a core hole, and its absorption at that density, in VASP, 2 runs (170 to 171 atoms): 2,135 to 3,188 s each on 16 vCPUs (AMD EPYC, Intel Xeon).", "r²SCAN single point with half a core hole, and its absorption at that density, in VASP, 2 runs (170 to 171 atoms): 1,736 to 3,259 s each on 16 vCPUs (AMD EPYC).", "LAK single point with a core hole, and its absorption at that density, in VASP, 2 runs (170 to 171 atoms): 1,971 to 3,434 s each on 16 vCPUs (AMD EPYC, Intel Xeon).", "LAK ground state, with core levels and field gradients, in VASP, 2 runs (170 to 171 atoms): 793 to 1,046 s each on 16 vCPUs (AMD EPYC, Intel Xeon)."]}